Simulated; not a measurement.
{"formula": "AgBiS2", "space_group": "R-3m", "property": "band gap", "method": {"name": "HSE06, without phonons or spin–orbit coupling, but for the values that name the coupling", "program": "dft", "known_error": "In our tests on 56 compounds of Tl, Pb or Bi, HSE06 without spin–orbit coupling missed the measured gap by 0.5 eV on average, and was usually too wide."}, "notes": ["HSE06's band edges were sought on its k-mesh, at points where the ground state's bands lie at or near their edges, and where its own levels pointed to a narrower gap. So a place that symmetry doesn't fix is usually taken from those bands, and is only rough.", "The change that spin–orbit coupling makes to the gap is from HSE06 made self-consistent with it.", "In our tests on 16 gaps under 4 eV, HSE06 with the coupling was 0.2 eV narrower than measured on average, and it can be 1 eV narrower in an ionic crystal.", "Coordinates of k are in the reciprocal axes of the conventional cell.", "The remaining notes are on the crystal's structure and ground state.", "A measured crystal that otherwise matches it is reported with a distortion to a lower symmetry, which the calculated one lacks.", "A real form can lie above another if it is made at high pressure or temperature. DFT can also misrank two forms, as r²SCAN puts rutile above anatase, and hcp Co above bcc."], "values": {"band_gap_eV": 1.11, "gap_type": "indirect", "valence_top_at": "near k = (0.22, 0.22, 0)", "conduction_bottom_at": "zone-boundary point k = (0, 0, 1.5)", "least_direct_gap_eV": 1.85, "least_direct_gap_at": "near k = (0.06, 0, 1.44)", "band_gap_with_spin_orbit_eV": 0.68, "least_direct_gap_with_spin_orbit_eV": 1.37}, "measured": ["Measured on AgBiS2 (alloy, Fm-3m): band gap 0.98 eV (295 K, UV-Vis-NIR absorption).", "Measured on AgBiS2 (alloy, Fm-3m): band gap 0.79 eV (photothermal deflection spectroscopy).", "Measured on AgBiS2 (phase not stated): band gap 0.9 eV (reflectivity)."], "structure": {"cell": {"a": 4.027, "c": 19.014}, "sites": [["Ag", "3a", 0, 0, 0], ["Bi", "3b", 0, 0, 0.5], ["S", "6c", 0, 0, 0.2524]], "relaxed_in": "r²SCAN", "starting_structure": "a measured one from the Crystallography Open Database"}, "ground_state": {"method": "r²SCAN", "program": "dft", "energy_above_hull_meV_per_atom": 10, "band_gap_eV": 0.79, "band_gap_with_spin_orbit_eV": 0.37, "magnetic_order": "none"}, "notes_on_the_results": {"notes": ["The remaining notes are on the crystal's structure and ground state.", "The crystal's relaxation began in space group P-3m1 with 12 atoms in the primitive cell, and ended within 0.03 Å of the higher symmetry of space group R-3m.", "The crystal lies 10 meV per atom above another structure of this formula, one from our own calculations in space group P3_121."]}, "run_times": {"this_property": ["HSE06 single point with band energies, 2 runs (4 atoms): 5 s (49 k-points, bands at 3 k-points) and 14 s (196 k-points, bands at 6 k-points) on 16 vCPUs (AMD EPYC).", "HSE06 single point (4 atoms, 196 k-points): 13 s on 16 vCPUs (AMD EPYC).", "HSE06+SOC single point with band energies (4 atoms, 49 k-points, bands at 3 k-points): 19 s on 16 vCPUs (AMD EPYC).", "Together these used 14 vCPU-minutes."]}}